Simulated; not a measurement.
{"formula": "(NH4)2TiF6", "space_group": "P-3m1", "property": "spin–orbit splittings at the band edges", "method": {"name": "r²SCAN with spin–orbit coupling", "program": "dft", "known_error": "In our tests on 11 semiconductors with no atom heavier than tellurium, r²SCAN's split-off energies were typically 5% under the measured ones (in Carrier and Wei, arXiv:cond-mat/0403409), while its gaps are usually too narrow, and its spin splittings have had only one test against measurement (Sakano et al., arXiv:1205.3005)."}, "notes": ["The bands, and so the gap, were made self-consistent with spin–orbit coupling, with no atom moved.", "The crystal has an inversion, which with time reversal keeps every level twofold, so no band's spins are split.", "Coordinates of k are in the reciprocal axes of the conventional cell.", "The remaining notes are on the crystal's structure and ground state.", "In a crystal of molecules, the gap in r²SCAN+rVV10 was typically 35 to 45% narrower than by G₀W₀ in our tests."], "structure": {"cell": {"a": 5.73, "c": 4.751}, "sites": [["N", "2d", "1/3", "2/3", 0.2452], ["H", "2d", "1/3", "2/3", 0.0296], ["H", "6i", 0.4308, 0.5692, 0.3122], ["Ti", "1a", 0, 0, 0], ["F", "6i", 0.1561, 0.8439, 0.7763]], "relaxed_in": "r²SCAN+rVV10", "starting_structure": "a calculated one from the Materials Project"}, "values": {"r²SCAN_gap_without_the_coupling_eV": 5.48, "r²SCAN_gap_with_the_coupling_eV": 5.47, "valence_top_at": "near k = (0, 0.12, 0.29)", "conduction_bottom_at": "L", "valence_spin_splitting_meV": 0, "valence_spin_splitting_coefficient_α_eV_Å": 0, "conduction_spin_splitting_meV": 0, "conduction_spin_splitting_coefficient_α_eV_Å": 0}, "ground_state": {"method": "r²SCAN+rVV10", "program": "dft", "energy_above_hull_meV_per_atom": 15, "magnetic_order": "none"}, "notes_on_the_results": {"notes": ["Without the coupling, the conduction edge at L has three levels within 166 meV. With it, the second pair of levels there lies 108 meV higher than the first, and the third 172 meV higher. The closest fit to one threefold level has a split-off energy of 37 meV. That doesn't count as a value, since unrelated levels can fit so small an energy by chance.", "Without the coupling, the valence edge isn't a threefold level that lies clear of the other bands, so it gets no split-off energy.", "The remaining notes are on the crystal's structure and ground state.", "The crystal lies 15 meV per atom above another structure of this formula, a measured one (COD 2107203) in space group P-3m1 too but with its atoms arranged differently."]}, "run_times": {"this_property": ["r²SCAN single point, 2 runs (17 atoms): 8 s (80 k-points) and 13 s (384 k-points) on 4 vCPUs (Intel Xeon).", "r²SCAN single point with band energies, 2 runs (17 atoms, 80 k-points): 11 s (bands at 52 k-points) and 12 s (bands at 88 k-points) on 4 vCPUs (Intel Xeon).", "r²SCAN+SOC single point with band energies (17 atoms, 80 k-points, with a search for the band edges over many further k-points): 10 s on 16 vCPUs (Intel Xeon).", "Together these used 5.6 vCPU-minutes."]}}